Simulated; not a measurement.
{"material": "amorphous SiO₂/largely crystalline HfO₂ with an oxide layer of 75% Tc and 25% B", "family": "dipole layers between amorphous silica and largely crystalline hafnia", "design": {"dopant": "B", "codopant": "Tc", "share": 75}, "added_cations_1e14_per_cm2": {"B": 1.81, "Tc": 5.44}, "method": "Learned potentials made this structure. NEP89 quenched the two films, and PET-MAD relaxed them, and then, with every mass set to 25 u, melted the middle of the stack at 5000 K, held it at 3200 K for 4.5 ps, cooled it to 1400 K in 9 ps and then to 100 K, and relaxed it. r²SCAN at 500 eV (PAW, Γ point, dipole correction) then relaxed it for up to 12 steps, towards 0.12 eV/Å. Atoms tagged 0 stayed where the potentials put them, and those tagged 2 moved as one body. The undoped stacks' and crystalline oxides' values were calculated beforehand in the DFT code, with the same PAW files. A threshold shift is the vacuum step of a blank, which is the same stack with a layer of HfO₂, less this stack's. In trials with Tc alone, no chain of bonds joined the silica to the hafnia in 8 of 11 cells. The shift of such a cell is that of two separate faces with the oxide between them, and not of a bonded gate stack.", "check_against_measurements": "This method missed its check: for six elements, differences between mean shifts were 0.32 V off, where 0.25 was allowed and predicting no change gives 0.44. That supports a large change's direction, and not its size. The other quantities are unchecked. No measured shift was compared for B. No measured shift was compared for Tc.", "limits": "There is no silicon channel, gate metal or fixed charge, and the layer was put at the interface by hand. The potentials have no explicit long-range electrostatics. PET-MAD's energies favour large dipoles more than r²SCAN's do, so it probably exaggerates differences between layers. The slab's free faces can set its gap. The melt's height is fixed by an assumed volume for each oxide, which the added thickness mostly repeats.", "note": "This is one small glass. Its step scatters from glass to glass by 0.6 to 1.2 V, depending on the layer, so only the mean of many is a prediction. A state's shares are as the DFT code divides it among the atoms, and another division would give other shares.", "zero_of_the_shifts": "The blank only adds HfO₂ to HfO₂, which should shift nothing, yet its vacuum step lies 0.26 ± 0.05 V from that of the stack with no layer, for an unknown cause. So the zero of these shifts is unsure by about that much, and those from the blank were mostly more negative than the measured ones.", "r2SCAN": {"vacuum_step_hafnia_less_silica_eV": -1.431, "slab_gap_eV": 1.382, "highest_filled_state_shares": {"Si": 0.0, "O": 0.95, "Hf": 0.05, "Tc": 0.0, "B": 0.0}, "lowest_empty_state_shares": {"Si": 0.0, "O": 0.49, "Hf": 0.02, "Tc": 0.49, "B": 0.0}, "threshold_shift_V": -0.873, "largest_force_left_eV_per_angstrom": 0.301, "dopants": {"B": {"effective_coordination_number": 2.99, "oxygen_bond_angstrom": 1.38, "share_of_its_oxygens_on_Si": 0.67, "share_of_its_oxygens_on_Hf": 0.33}, "Tc": {"effective_coordination_number": 4.02, "oxygen_bond_angstrom": 1.734, "share_of_its_oxygens_on_Si": 0.08, "share_of_its_oxygens_on_Hf": 0.44}}, "Si_O_Si_bridges": 44, "oxygens_on_one_Si": 8, "O_O_bonds": 0}, "structure_from_the_learned_potentials": {"cell_angstrom": [10.5, 10.5, 32.0], "elements": "Si O Si Si Si O O Si O O Si O O O O O Si O Si O O O O Si O Si Si O O O O Si O O O Si Si Si O O O Si Si Si Si O Si O O O O O O Si O O Si O O O O O O O O O Si O O Si O O Hf Hf O O O O Hf O Hf O O O O O O O Hf O O O O Hf Hf O O O Hf Hf O O Hf Hf O O O Hf O O O O O O O Hf Hf O Hf O O O O O O O O Hf O Hf O Hf Hf O O Hf O Hf O Hf O Hf Hf O O Tc O B O O Tc O O O O O O O Tc O O O O O O O B O Tc O O O Tc O O Tc", "tags": "00010100000110000111010101100011010000111011011010101100001101001110101121222121112211121121222212212221221122112221221111221112121121122122111111111111111111111111111111111111", "positions_angstrom": [[4.517, 4.554, 6.475], [3.075, 4.313, 7.168], [4.161, 9.939, 6.492], [3.97, 3.815, 14.268], [8.043, 7.101, 6.558], [4.187, 0.416, 10.526], [4.951, 3.144, 5.818], [3.866, 0.668, 8.973], [1.1, 3.578, 8.835], [8.564, 9.489, 8.924], [5.426, 1.963, 6.835], [7.789, 0.252, 11.232], [9.057, 2.202, 12.766], [9.339, 2.092, 8.563], [1.422, 2.11, 6.728], [8.844, 5.83, 5.961], [1.598, 0.598, 7.308], [7.378, 5.887, 18.639], [4.288, 9.779, 11.688], [7.64, 8.028, 10.75], [9.036, 8.365, 6.62], [10.45, 4.574, 12.966], [6.899, 2.22, 7.401], [6.648, 5.095, 13.201], [2.257, 0.732, 8.787], [6.252, 7.322, 11.117], [8.451, 9.397, 10.544], [7.51, 6.721, 8.055], [4.508, 1.939, 8.189], [8.569, 0.456, 6.666], [9.387, 7.724, 13.822], [9.825, 9.115, 13.084], [5.689, 4.797, 7.582], [1.763, 6.759, 13.016], [2.621, 10.382, 6.273], [6.006, 6.187, 8.354], [9.541, 4.578, 6.677], [8.461, 1.982, 7.182], [5.241, 8.571, 11.245], [5.8, 6.259, 9.957], [9.798, 9.128, 11.447], [9.264, 9.726, 7.456], [1.183, 5.361, 13.703], [9.909, 7.168, 15.266], [1.624, 3.633, 7.282], [4.754, 0.104, 12.99], [8.021, 0.949, 12.722], [5.227, 0.574, 6.02], [6.412, 6.544, 12.507], [0.638, 4.596, 6.417], [0.464, 5.945, 15.063], [5.017, 7.252, 7.633], [8.795, 10.282, 13.584], [2.17, 8.319, 13.311], [9.304, 4.631, 8.31], [4.519, 5.859, 5.484], [5.155, 7.275, 6.007], [0.322, 10.137, 7.501], [5.102, 4.578, 13.392], [8.682, 6.863, 16.23], [6.736, 7.377, 5.623], [5.105, 2.09, 16.747], [4.384, 8.617, 5.586], [4.37, 9.854, 8.132], [7.341, 4.968, 14.632], [9.758, 3.61, 10.732], [9.242, 3.732, 12.246], [8.979, 3.137, 6.16], [0.877, 9.274, 13.544], [10.008, 3.449, 9.195], [2.916, 9.003, 12.06], [7.748, 4.376, 12.213], [3.707, 2.823, 24.996], [1.913, 6.75, 22.272], [8.951, 1.412, 24.51], [3.71, 1.451, 26.47], [1.96, 3.941, 24.694], [7.212, 1.995, 18.073], [0.209, 2.826, 24.991], [5.164, 5.165, 20.701], [7.255, 8.887, 21.08], [1.878, 8.743, 18.024], [5.456, 1.412, 24.51], [3.705, 6.71, 26.441], [4.232, 3.127, 22.426], [0.388, 5.385, 22.684], [2.812, 0.051, 19.742], [1.962, 9.198, 24.682], [5.618, 6.454, 22.323], [3.382, 6.897, 19.399], [7.208, 4.271, 26.514], [7.297, 2.362, 22.881], [3.704, 4.268, 26.516], [0.211, 8.081, 24.962], [5.456, 5.419, 26.08], [8.956, 3.938, 24.699], [10.481, 2.656, 22.806], [3.714, 9.507, 26.5], [8.961, 0.156, 26.088], [10.453, 8.945, 21.114], [5.456, 3.939, 24.704], [0.21, 4.271, 26.509], [7.211, 8.077, 24.966], [9.482, 5.048, 18.955], [0.207, 6.711, 26.434], [5.453, 6.666, 24.488], [0.569, 3.962, 19.363], [8.988, 6.18, 22.382], [5.465, 9.195, 24.685], [1.96, 6.67, 24.484], [3.254, 2.339, 18.773], [7.214, 5.375, 22.669], [7.205, 1.453, 26.471], [0.212, 9.508, 26.5], [0.21, 1.452, 26.461], [9.029, 1.391, 22.38], [3.712, 8.078, 24.964], [7.205, 6.711, 26.443], [5.492, 1.618, 22.414], [3.077, 0.269, 16.798], [5.621, 2.331, 20.325], [1.912, 9.268, 21.88], [8.952, 6.667, 24.485], [7.214, 9.508, 26.505], [0.099, 7.852, 22.843], [9.23, 4.714, 20.938], [6.267, 0.121, 21.337], [1.959, 5.419, 26.073], [5.853, 7.576, 20.504], [7.205, 2.825, 24.997], [2.472, 4.958, 21.277], [3.836, 3.643, 20.453], [8.958, 5.419, 26.075], [4.232, 4.539, 18.362], [7.005, 7.968, 22.837], [5.463, 0.157, 26.089], [1.964, 1.414, 24.509], [5.427, 6.229, 18.98], [8.96, 9.196, 24.683], [1.963, 0.157, 26.086], [8.823, 9.936, 21.977], [0.686, 3.892, 21.335], [7.561, 5.306, 16.554], [3.683, 0.514, 22.358], [5.804, 7.525, 14.873], [2.288, 0.441, 21.282], [8.854, 7.565, 20.846], [5.234, 1.319, 13.431], [8.849, 4.098, 17.346], [5.251, 0.249, 18.686], [4.102, 1.202, 17.758], [2.377, 6.254, 17.118], [5.413, 10.034, 15.621], [1.158, 7.345, 20.464], [8.325, 1.851, 20.468], [2.455, 4.332, 13.836], [0.376, 0.616, 16.962], [6.605, 1.521, 13.337], [1.882, 7.116, 18.484], [5.533, 5.552, 16.837], [0.2, 8.41, 16.05], [0.129, 6.576, 18.362], [4.326, 2.238, 13.935], [10.073, 9.403, 18.999], [3.135, 8.377, 14.672], [4.71, 8.007, 17.298], [4.492, 4.654, 16.996], [0.387, 0.533, 21.234], [6.95, 1.217, 19.519], [3.921, 4.093, 15.888], [8.529, 9.886, 16.81], [2.172, 2.306, 21.135], [10.119, 9.666, 17.263], [3.773, 7.339, 22.768], [7.573, 10.089, 19.282], [4.712, 8.516, 15.649]]}, "structure_after_r2SCAN": {"cell_angstrom": [10.5, 10.5, 32.0], "elements": "Si O Si Si Si O O Si O O Si O O O O O Si O Si O O O O Si O Si Si O O O O Si O O O Si Si Si O O O Si Si Si Si O Si O O O O O O Si O O Si O O O O O O O O O Si O O Si O O Hf Hf O O O O Hf O Hf O O O O O O O Hf O O O O Hf Hf O O O Hf Hf O O Hf Hf O O O Hf O O O O O O O Hf Hf O Hf O O O O O O O O Hf O Hf O Hf Hf O O Hf O Hf O Hf O Hf Hf O O Tc O B O O Tc O O O O O O O Tc O O O O O O O B O Tc O O O Tc O O Tc", "tags": "00010100000110000111010101100011010000111011011010101100001101001110101121222121112211121121222212212221221122112221221111221112121121122122111111111111111111111111111111111111", "positions_angstrom": [[4.517, 4.554, 6.475], [3.075, 4.313, 7.168], [4.161, 9.939, 6.492], [3.911, 3.716, 14.15], [8.043, 7.101, 6.558], [4.174, 0.385, 10.523], [4.951, 3.144, 5.818], [3.866, 0.668, 8.973], [1.1, 3.578, 8.835], [8.564, 9.489, 8.924], [5.426, 1.963, 6.835], [7.73, 0.238, 11.198], [8.966, 2.154, 12.752], [9.339, 2.092, 8.563], [1.422, 2.11, 6.728], [8.844, 5.83, 5.961], [1.598, 0.598, 7.308], [7.409, 5.365, 18.63], [4.168, 9.713, 11.653], [7.489, 8.057, 10.694], [9.036, 8.365, 6.62], [10.371, 4.506, 12.967], [6.899, 2.22, 7.401], [6.594, 5.032, 13.133], [2.257, 0.732, 8.787], [6.157, 7.28, 11.1], [8.376, 9.376, 10.526], [7.51, 6.721, 8.055], [4.508, 1.939, 8.189], [8.569, 0.456, 6.666], [9.257, 7.678, 13.863], [9.695, 9.055, 13.092], [5.689, 4.797, 7.582], [1.622, 6.716, 12.902], [2.621, 10.382, 6.273], [6.006, 6.187, 8.354], [9.541, 4.578, 6.677], [8.461, 1.982, 7.182], [5.059, 8.444, 11.251], [5.759, 6.2, 9.945], [9.679, 9.037, 11.46], [9.264, 9.726, 7.456], [1.117, 5.319, 13.643], [9.833, 7.076, 15.265], [1.624, 3.633, 7.282], [4.685, -0.022, 12.972], [7.928, 0.907, 12.698], [5.227, 0.574, 6.02], [6.388, 6.498, 12.476], [0.638, 4.596, 6.417], [0.417, 5.893, 15.014], [5.017, 7.252, 7.633], [8.674, 10.233, 13.569], [2.033, 8.277, 13.21], [9.304, 4.631, 8.31], [4.519, 5.859, 5.484], [5.155, 7.275, 6.007], [0.322, 10.137, 7.501], [5.062, 4.481, 13.3], [8.652, 6.708, 16.271], [6.736, 7.377, 5.623], [5.086, 1.7, 16.613], [4.384, 8.617, 5.586], [4.37, 9.854, 8.132], [7.291, 4.885, 14.561], [9.749, 3.564, 10.731], [9.178, 3.674, 12.223], [8.979, 3.137, 6.16], [0.747, 9.213, 13.533], [10.008, 3.449, 9.195], [2.735, 9.021, 11.963], [7.691, 4.324, 12.137], [3.69, 2.161, 24.943], [1.879, 6.083, 22.201], [8.934, 0.75, 24.458], [3.692, 0.789, 26.418], [1.943, 3.279, 24.641], [7.187, 1.501, 18.073], [0.192, 2.164, 24.939], [5.14, 4.542, 20.666], [7.236, 8.289, 21.036], [1.801, 8.288, 18.088], [5.439, 0.75, 24.457], [3.688, 6.048, 26.389], [4.219, 2.551, 22.335], [0.363, 4.733, 22.607], [2.924, -0.549, 19.798], [1.945, 8.536, 24.629], [5.606, 5.829, 22.295], [3.426, 6.388, 19.291], [7.191, 3.609, 26.462], [7.285, 1.728, 22.83], [3.687, 3.606, 26.464], [0.194, 7.419, 24.91], [5.439, 4.757, 26.027], [8.939, 3.276, 24.647], [10.458, 2.03, 22.737], [3.697, 8.845, 26.448], [8.944, -0.506, 26.035], [10.451, 8.342, 21.077], [5.439, 3.277, 24.652], [0.193, 3.609, 26.456], [7.194, 7.415, 24.914], [9.503, 4.441, 18.817], [0.19, 6.049, 26.381], [5.436, 6.004, 24.435], [0.447, 3.2, 19.249], [8.971, 5.572, 22.306], [5.448, 8.533, 24.632], [1.943, 6.008, 24.431], [3.232, 1.751, 18.667], [7.206, 4.747, 22.587], [7.188, 0.791, 26.419], [0.195, 8.846, 26.448], [0.193, 0.79, 26.409], [9.016, 0.751, 22.354], [3.695, 7.416, 24.911], [7.188, 6.049, 26.39], [5.474, 1.028, 22.35], [3.145, -0.25, 16.583], [5.581, 1.717, 20.264], [1.885, 8.713, 21.895], [8.935, 6.005, 24.432], [7.197, 8.846, 26.453], [0.082, 7.207, 22.783], [9.222, 4.163, 20.825], [6.227, -0.479, 21.273], [1.942, 4.757, 26.02], [5.824, 6.982, 20.492], [7.188, 2.163, 24.945], [2.394, 4.342, 21.102], [3.791, 3.05, 20.371], [8.94, 4.757, 26.022], [4.21, 4.021, 18.267], [6.997, 7.339, 22.784], [5.446, -0.505, 26.036], [1.947, 0.752, 24.456], [5.456, 5.635, 19.011], [8.943, 8.534, 24.63], [1.946, -0.505, 26.034], [8.795, 9.317, 21.937], [0.614, 3.244, 21.233], [7.553, 5.098, 16.488], [3.671, -0.042, 22.395], [5.481, 7.053, 14.819], [2.304, -0.148, 21.294], [8.843, 6.989, 20.781], [5.133, 1.225, 13.339], [8.825, 3.773, 17.082], [5.24, -0.235, 18.506], [4.119, 0.722, 17.574], [2.452, 5.962, 16.924], [5.582, 9.651, 15.435], [1.192, 6.807, 20.424], [8.319, 1.247, 20.426], [2.418, 4.328, 13.779], [0.663, 0.306, 17.423], [6.496, 1.462, 13.275], [1.932, 6.628, 18.381], [5.502, 5.248, 16.864], [0.176, 8.284, 16.056], [0.244, 5.938, 18.296], [4.195, 2.145, 13.76], [9.959, 8.833, 18.989], [3.028, 8.297, 14.529], [4.513, 7.834, 17.157], [4.475, 4.305, 16.93], [0.374, -0.07, 21.184], [6.945, 0.648, 19.481], [3.93, 3.827, 15.782], [8.706, 9.979, 16.856], [2.165, 1.704, 21.059], [10.197, 9.458, 17.374], [3.738, 6.673, 22.705], [7.492, 9.501, 19.205], [4.602, 8.288, 15.522]]}, "run_times": ["melt and quench of 2 cells with the learned potential PET-MAD, 64 runs (176 atoms): 3,810 to 7,221 s each on 4 vCPUs (AMD EPYC).", "r²SCAN relaxation, 127 runs (176 atoms): 197 to 989 s each on 16 vCPUs (AMD EPYC, Intel Xeon).", "HSE06 single point, 3 runs (176 atoms): 1,290 to 1,454 s each on 16 vCPUs (AMD EPYC, Intel Xeon)."]}